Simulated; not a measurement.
{"formula": "Y2Co5Zn5", "space_group": "Pmmm", "property": "magnetic ground state among collinear orders", "method": {"name": "r²SCAN", "program": "dft", "known_error": "On metals of V to Ni other than oxides and halides in our tests, it told rightly whether a magnet has a net moment or is an antiferromagnet in 82 of 96, made strong magnets' net moments 14% too large on average, and gave moments to 13 of 22 that have no magnetic order. Its competing phases and elements may have used any of our builds. Put on one zero, their energies agreed within 0.13 meV per atom in nine of ten, but about one magnetic run in fifty ended in another state."}, "notes": ["The moments are spins alone, and a site's is that within a sphere whose radius is about 0.4 of its atom's shortest bond.", "A label such as Y1 counts that element's sites, in the structure's order.", "Moments that are too large can reverse the polarisation's sign, as they do in iron.", "r²SCAN puts the magnetic metals Cr, Fe and Co too low in energy beside many of their compounds, so one that has been made can seem unstable, most of all where that element is among its competing phases.", "In our tests r²SCAN made most magnetic metals' net moments too large, a few by over half. A weak moment can be several times too large, and even a large one may not be real."], "caution": "Some of these results are doubtful; see the notes after them.", "structure": {"cell": {"a": 4.103, "b": 4.946, "c": 8.875}, "sites": [["Y", "1a", 0, 0, 0], ["Y", "1g", 0, 0.5, 0.5], ["Co", "1d", 0.5, 0, 0.5], ["Co", "4v", 0.5, 0.2508, 0.2578], ["Zn", "1f", 0.5, 0.5, 0], ["Zn", "2q", 0, 0, 0.3289], ["Zn", "2r", 0, 0.5, 0.1783]], "relaxed_in": "r²SCAN", "starting_structure": "a calculated one from the Alexandria database"}, "values": {"magnetic_order": "ferromagnetic", "kind_of_order_is_decided_in_this_method": false, "net_moment_μB_per_formula_unit": 6.73, "magnetisation_T": 0.44, "site_moments_μB": {"Y1": -0.13, "Y2": -0.15, "Co1": 1.82, "Co2": 1.63, "Zn1": -0.04, "Zn2": -0.03}, "spin_polarisation_at_fermi_level_percent": -17, "list_of_orders": [{"order": "parallel spins", "energy_meV_per_magnetic_atom": 0}, {"order": "spins opposed in none of the Co2–Co2 pairs at 2.47 Å, none of the Co1–Co2 pairs at 2.48 Å, none of the Co1–Co1 pairs at 4.10 Å and all of the Co2–Co2 pairs at 4.58 Å", "energy_meV_per_magnetic_atom": 4.7}, {"order": "spins opposed in none of the Co2–Co2 pairs at 2.47 Å, none of the Co1–Co2 pairs at 2.48 Å, all of the Co1–Co1 pairs at 4.10 Å and none of the Co2–Co2 pairs at 4.58 Å", "energy_meV_per_magnetic_atom": 11.2}, {"order": "spins opposed in all of the Co2–Co2 pairs at 2.47 Å, none of the Co1–Co2 pairs at 2.48 Å, none of the Co1–Co1 pairs at 4.10 Å and all of the Co2–Co2 pairs at 4.58 Å", "energy_meV_per_magnetic_atom": 68}]}, "ground_state": {"method": "r²SCAN", "program": "dft", "energy_above_hull_meV_per_atom": 74}, "notes_on_the_results": {"notes": ["By their coarse meshes of k-points, the list's energies can be several meV off.", "The polarisation is averaged over about 0.1 eV, and is negative since it favours the minority spin.", "The magnetic order is undecided, since the lowest states are too close to rank with confidence. One of them has opposed spins and no net moment, and the values are for another.", "This is the lowest state found from 24 collinear starts. The list's distances and energies, per Co, are from rougher runs with fewer k-points, on the structure relaxed from parallel spins. With the two compared states relaxed and with the full k-points, the best other state lies 2.5 meV per Co higher. The list leaves out further states, from +18.0 up."]}}